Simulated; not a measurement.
{"formula": "Ti7Sn3O20", "space_group": "Cmmm", "property": "Mössbauer parameters", "of": {"nucleus": "119Sn"}, "method": {"name": "r²SCAN", "program": "dft", "known_error": "In our tests its isomer shifts missed 27 measured ones by 0.12 mm/s on average, and its splittings were typically a quarter off, and too large for tin(II)."}, "notes": ["The parameters are for atoms at rest. Velocities are for the γ ray of 23.87 keV. The splitting has the sign of eQVzz, for the excited level's tabulated quadrupole moment Q of −132 mb (Stone, IAEA, INDC(NDS)-0833, 2021). A site's number counts its element's sites in the structure's order.", "The isomer shift is against CaSnO₃ or SnO₂, from the density at the nucleus by a straight line that is fitted to the measured shifts of 27 sites. How well it ranks similar crystals hasn't been tested.", "Spin–orbit coupling is left out, which can move the gradients at and beside Sn. In our tests it moved some heavy elements' by next to nothing, and Bi's in Bi₂Se₃ by over half.", "The remaining notes are on the crystal's structure and ground state.", "The gap in r²SCAN is typically 20 to 30% too narrow, by our tests."], "values": {"sites": {"Sn1": {"isomer_shift_mm_per_s": 0.06, "quadrupole_splitting_mm_per_s": 0.35, "Vzz_1e21_V_per_m2": -4.13, "asymmetry": 0.33, "Vzz_axis": "along c"}, "Sn2": {"isomer_shift_mm_per_s": 0.06, "quadrupole_splitting_mm_per_s": 0.33, "Vzz_1e21_V_per_m2": -3.71, "asymmetry": 0.61, "Vzz_axis": "along c"}}, "mean_isomer_shift_mm_per_s": 0.06}, "structure": {"cell": {"a": 6.573, "b": 6.572, "c": 15.153}, "sites": [["Ti", "2a", 0, 0, 0], ["Ti", "4k", 0, 0, 0.4005], ["Ti", "4l", 0, 0.5, 0.0971], ["Ti", "4l", 0, 0.5, 0.2982], ["Sn", "2c", 0.5, 0, 0.5], ["Sn", "4k", 0, 0, 0.2], ["O", "4g", 0.3055, 0, 0], ["O", "4j", 0, 0.1879, 0.5], ["O", "8n", 0, 0.1994, 0.0951], ["O", "8n", 0, 0.2005, 0.3036], ["O", "8o", 0.2998, 0, 0.3956], ["O", "8o", 0.312, 0, 0.1984]], "relaxed_in": "r²SCAN", "starting_structure": "a calculated one from the Materials Project"}, "ground_state": {"method": "r²SCAN", "program": "dft", "energy_above_hull_meV_per_atom": 37, "magnetic_order": "none"}, "notes_on_the_results": {"notes": ["By Löwdin's projections, Sn1's valence shell holds 0.80 s and 1.46 p electrons, of which the p orbital along the axis of Vzz holds 0.50 electrons, and the two across it 0.48 each on average; Sn2's valence shell holds 0.80 s and 1.46 p electrons, of which the p orbital along the axis of Vzz holds 0.50 electrons, and the two across it 0.48 each on average. These counts move charge from anions to cations, so they compare only between sites with like neighbours, and to about 0.03 electron. In our tests an imbalance of under 0.2 electron followed the gradient poorly. In a few test crystals an s electron was worth about +3.6 mm/s of shift, and a p electron −0.4."]}, "run_times": {"this_property": ["r²SCAN single point with electric field gradients (30 atoms, 120 k-points): 12 s on 16 vCPUs (AMD EPYC).", "r²SCAN single point (30 atoms, 120 k-points): 14 s on 16 vCPUs (AMD EPYC).", "Together these used 6.9 vCPU-minutes."]}}